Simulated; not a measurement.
{"series": "A molecule breaks one of a surface atom's bonds (the etchant: HF; the proton's relay: none; the surface: Si₀.₅Ge₀.₅(100)-(2×1), with one F on each dimer atom; the site: 5; the atom's end groups: F₂; the atom's bonds to the solid: 2; the earlier steps: 1 × F₂; the kind of bond: one to the solid)", "what_changes": "the bond", "about": "These values are gathered from the members' own records, and the series may have further members that aren't given here. A pair of members is compared in the methods that have both. The methods disagree on it if two put it in opposite orders, each by more than any stated margin, and it's otherwise too close to tell if one is within that margin. Signs are counted likewise. A percentage is null where the mean size is within the margin. Agreement between methods doesn't show that they're right.", "quantities": [{"quantity": "the barrier from the lowest earlier minimum on the surface to the saddle, in eV", "methods_and_checks": ["Plane-wave PAW DFT on slabs in VASP 6.6.1, with no zero-point terms. A learned potential proposed the structures, r²SCAN+rVV10 converged them, and any other method is a single point on those. Where 17 saddles from the same search were set against experiments, mostly for small molecules on silicon and metals, r²SCAN+rVV10's energy from the gas was off by 0.38 eV on average (70% of their mean size), and too low in 16. Against seven measured activation energies of eliminations from silanes, halodisilanes and germanes in the gas, r²SCAN+rVV10 with zero-point terms was off by 0.18 eV on average (8%), and missed our mark on the changes between like reactions (0.28 eV off, or about 100% of their mean size). On those molecules ωB97M-V (7%) and CCSD(T) (5%) met our marks. The highest step of one atom's removal didn't predict the measured activation energies of eight whole etches of Si and SiO₂, and missed our mark. Three of those, all by halogens or their atoms, had a stage for which no path to a stable product was found, and the other five were off by 0.8 eV on average (about 80%). These checks, and any counts of repeated searches, are from calculations in our DFT code, another code. The quickest 26 of 28 steps that were searched afresh in both codes had the same sort of outcome, though in one a search found only a part of the path. Their r²SCAN+rVV10 barriers and other energies differed by a mean 0.018 eV (under 2%), and by at most 0.05 eV but for two reaction energies (0.13 and 0.28 eV), whose searches probably found different products. The other 2 weren't compared. RPBE has no dispersion term, so can put a state that dispersion binds, as it does a large adsorbed molecule, far too high. The methods' agreement is therefore also counted without it. A value “on a cluster” is a hybrid's on the slab, corrected to the named method on a cluster that is cut from it, and so isn't independent of that hybrid's."], "members": [{"member": "to *Ge (a back bond)", "note": "Its own record lists a doubt.", "r²SCAN+rVV10": 1.96, "HSE06-D3(BJ)": 2.12, "rev-vdW-DF2": 1.92, "RPBE": 1.92, "ωB97M-V on a cluster": 2.22}, {"member": "to *Si (a back bond)", "note": "Its own record lists a doubt.", "r²SCAN+rVV10": 1.93, "CCSD(T) on a cluster": 2.36, "HSE06-D3(BJ)": 2.08, "rev-vdW-DF2": 1.86, "RPBE": 1.78, "ωB97M-V on a cluster": 2.24}], "agreement": {"margin": 0.03, "all methods but RPBE and ωB97M-V on a cluster and CCSD(T) on a cluster": {"on_each_member's_sign": {"agree": 2, "disagree": 0}, "on_each_pair's_order": {"agree": 0, "disagree": 0, "too_close_to_tell": 1}}, "all methods": {"on_each_member's_sign": {"agree": 2, "disagree": 0}, "on_each_pair's_order": {"agree": 0, "disagree": 0, "too_close_to_tell": 1}}, "HSE06-D3(BJ) against r²SCAN+rVV10": {"on_each_member's_sign": {"agree": 2, "disagree": 0}, "on_each_pair's_order": {"agree": 0, "disagree": 0, "too_close_to_tell": 1}, "mean_difference": 0.155, "mean_absolute_difference_as_percent_of_the_mean_size": 8.0, "mean_absolute_difference_in_changes_between_members_as_percent_of_their_mean_size": 33.3}, "rev-vdW-DF2 against r²SCAN+rVV10": {"on_each_member's_sign": {"agree": 2, "disagree": 0}, "on_each_pair's_order": {"agree": 0, "disagree": 0, "too_close_to_tell": 1}, "mean_difference": -0.055, "mean_absolute_difference_as_percent_of_the_mean_size": 2.8, "mean_absolute_difference_in_changes_between_members_as_percent_of_their_mean_size": 100.0}, "RPBE against r²SCAN+rVV10": {"on_each_member's_sign": {"agree": 2, "disagree": 0}, "on_each_pair's_order": {"agree": 0, "disagree": 0, "too_close_to_tell": 1}, "mean_difference": -0.095, "mean_absolute_difference_as_percent_of_the_mean_size": 4.9, "mean_absolute_difference_in_changes_between_members_as_percent_of_their_mean_size": 366.7}, "ωB97M-V on a cluster against r²SCAN+rVV10": {"on_each_member's_sign": {"agree": 2, "disagree": 0}, "on_each_pair's_order": {"agree": 0, "disagree": 0, "too_close_to_tell": 1}, "mean_difference": 0.285, "mean_absolute_difference_as_percent_of_the_mean_size": 14.7, "mean_absolute_difference_in_changes_between_members_as_percent_of_their_mean_size": 166.7}}}, {"quantity": "the largest rise on the whole way from the reactants to the products, any desorption included, in eV", "methods_and_checks": ["Plane-wave PAW DFT on slabs in VASP 6.6.1, with no zero-point terms. A learned potential proposed the structures, r²SCAN+rVV10 converged them, and any other method is a single point on those. Where 17 saddles from the same search were set against experiments, mostly for small molecules on silicon and metals, r²SCAN+rVV10's energy from the gas was off by 0.38 eV on average (70% of their mean size), and too low in 16. Against seven measured activation energies of eliminations from silanes, halodisilanes and germanes in the gas, r²SCAN+rVV10 with zero-point terms was off by 0.18 eV on average (8%), and missed our mark on the changes between like reactions (0.28 eV off, or about 100% of their mean size). On those molecules ωB97M-V (7%) and CCSD(T) (5%) met our marks. The highest step of one atom's removal didn't predict the measured activation energies of eight whole etches of Si and SiO₂, and missed our mark. Three of those, all by halogens or their atoms, had a stage for which no path to a stable product was found, and the other five were off by 0.8 eV on average (about 80%). These checks, and any counts of repeated searches, are from calculations in our DFT code, another code. The quickest 26 of 28 steps that were searched afresh in both codes had the same sort of outcome, though in one a search found only a part of the path. Their r²SCAN+rVV10 barriers and other energies differed by a mean 0.018 eV (under 2%), and by at most 0.05 eV but for two reaction energies (0.13 and 0.28 eV), whose searches probably found different products. The other 2 weren't compared. RPBE has no dispersion term, so can put a state that dispersion binds, as it does a large adsorbed molecule, far too high. The methods' agreement is therefore also counted without it. A value “on a cluster” is a hybrid's on the slab, corrected to the named method on a cluster that is cut from it, and so isn't independent of that hybrid's."], "members": [{"member": "to *Ge (a back bond)", "note": "Its own record lists a doubt.", "r²SCAN+rVV10": 1.96, "HSE06-D3(BJ)": 2.12, "rev-vdW-DF2": 1.92, "RPBE": 1.92, "ωB97M-V on a cluster": 2.22}, {"member": "to *Si (a back bond)", "note": "Its own record lists a doubt.", "r²SCAN+rVV10": 1.93, "CCSD(T) on a cluster": 2.36, "HSE06-D3(BJ)": 2.08, "rev-vdW-DF2": 1.86, "RPBE": 1.78, "ωB97M-V on a cluster": 2.24}], "agreement": {"margin": 0.03, "all methods but RPBE and ωB97M-V on a cluster and CCSD(T) on a cluster": {"on_each_member's_sign": {"agree": 2, "disagree": 0}, "on_each_pair's_order": {"agree": 0, "disagree": 0, "too_close_to_tell": 1}}, "all methods": {"on_each_member's_sign": {"agree": 2, "disagree": 0}, "on_each_pair's_order": {"agree": 0, "disagree": 0, "too_close_to_tell": 1}}, "HSE06-D3(BJ) against r²SCAN+rVV10": {"on_each_member's_sign": {"agree": 2, "disagree": 0}, "on_each_pair's_order": {"agree": 0, "disagree": 0, "too_close_to_tell": 1}, "mean_difference": 0.155, "mean_absolute_difference_as_percent_of_the_mean_size": 8.0, "mean_absolute_difference_in_changes_between_members_as_percent_of_their_mean_size": 33.3}, "rev-vdW-DF2 against r²SCAN+rVV10": {"on_each_member's_sign": {"agree": 2, "disagree": 0}, "on_each_pair's_order": {"agree": 0, "disagree": 0, "too_close_to_tell": 1}, "mean_difference": -0.055, "mean_absolute_difference_as_percent_of_the_mean_size": 2.8, "mean_absolute_difference_in_changes_between_members_as_percent_of_their_mean_size": 100.0}, "RPBE against r²SCAN+rVV10": {"on_each_member's_sign": {"agree": 2, "disagree": 0}, "on_each_pair's_order": {"agree": 0, "disagree": 0, "too_close_to_tell": 1}, "mean_difference": -0.095, "mean_absolute_difference_as_percent_of_the_mean_size": 4.9, "mean_absolute_difference_in_changes_between_members_as_percent_of_their_mean_size": 366.7}, "ωB97M-V on a cluster against r²SCAN+rVV10": {"on_each_member's_sign": {"agree": 2, "disagree": 0}, "on_each_pair's_order": {"agree": 0, "disagree": 0, "too_close_to_tell": 1}, "mean_difference": 0.285, "mean_absolute_difference_as_percent_of_the_mean_size": 14.7, "mean_absolute_difference_in_changes_between_members_as_percent_of_their_mean_size": 166.7}}}, {"quantity": "the saddle's energy from the gas, in eV", "methods_and_checks": ["Plane-wave PAW DFT on slabs in VASP 6.6.1, with no zero-point terms. A learned potential proposed the structures, r²SCAN+rVV10 converged them, and any other method is a single point on those. Where 17 saddles from the same search were set against experiments, mostly for small molecules on silicon and metals, r²SCAN+rVV10's energy from the gas was off by 0.38 eV on average (70% of their mean size), and too low in 16. Against seven measured activation energies of eliminations from silanes, halodisilanes and germanes in the gas, r²SCAN+rVV10 with zero-point terms was off by 0.18 eV on average (8%), and missed our mark on the changes between like reactions (0.28 eV off, or about 100% of their mean size). On those molecules ωB97M-V (7%) and CCSD(T) (5%) met our marks. The highest step of one atom's removal didn't predict the measured activation energies of eight whole etches of Si and SiO₂, and missed our mark. Three of those, all by halogens or their atoms, had a stage for which no path to a stable product was found, and the other five were off by 0.8 eV on average (about 80%). These checks, and any counts of repeated searches, are from calculations in our DFT code, another code. The quickest 26 of 28 steps that were searched afresh in both codes had the same sort of outcome, though in one a search found only a part of the path. Their r²SCAN+rVV10 barriers and other energies differed by a mean 0.018 eV (under 2%), and by at most 0.05 eV but for two reaction energies (0.13 and 0.28 eV), whose searches probably found different products. The other 2 weren't compared. RPBE has no dispersion term, so can put a state that dispersion binds, as it does a large adsorbed molecule, far too high. The methods' agreement is therefore also counted without it. A value “on a cluster” is a hybrid's on the slab, corrected to the named method on a cluster that is cut from it, and so isn't independent of that hybrid's."], "members": [{"member": "to *Ge (a back bond)", "note": "Its own record lists a doubt.", "r²SCAN+rVV10": 1.39, "HSE06-D3(BJ)": 1.68, "rev-vdW-DF2": 1.44, "RPBE": 1.83, "ωB97M-V on a cluster": 1.75}, {"member": "to *Si (a back bond)", "note": "Its own record lists a doubt.", "r²SCAN+rVV10": 1.36, "CCSD(T) on a cluster": 1.92, "HSE06-D3(BJ)": 1.66, "rev-vdW-DF2": 1.4, "RPBE": 1.76, "ωB97M-V on a cluster": 1.77}], "agreement": {"margin": 0.03, "all methods but RPBE and ωB97M-V on a cluster and CCSD(T) on a cluster": {"on_each_member's_sign": {"agree": 2, "disagree": 0}, "on_each_pair's_order": {"agree": 0, "disagree": 0, "too_close_to_tell": 1}}, "all methods": {"on_each_member's_sign": {"agree": 2, "disagree": 0}, "on_each_pair's_order": {"agree": 0, "disagree": 0, "too_close_to_tell": 1}}, "HSE06-D3(BJ) against r²SCAN+rVV10": {"on_each_member's_sign": {"agree": 2, "disagree": 0}, "on_each_pair's_order": {"agree": 0, "disagree": 0, "too_close_to_tell": 1}, "mean_difference": 0.295, "mean_absolute_difference_as_percent_of_the_mean_size": 21.5, "mean_absolute_difference_in_changes_between_members_as_percent_of_their_mean_size": null}, "rev-vdW-DF2 against r²SCAN+rVV10": {"on_each_member's_sign": {"agree": 2, "disagree": 0}, "on_each_pair's_order": {"agree": 0, "disagree": 0, "too_close_to_tell": 1}, "mean_difference": 0.045, "mean_absolute_difference_as_percent_of_the_mean_size": 3.3, "mean_absolute_difference_in_changes_between_members_as_percent_of_their_mean_size": null}, "RPBE against r²SCAN+rVV10": {"on_each_member's_sign": {"agree": 2, "disagree": 0}, "on_each_pair's_order": {"agree": 0, "disagree": 0, "too_close_to_tell": 1}, "mean_difference": 0.42, "mean_absolute_difference_as_percent_of_the_mean_size": 30.5, "mean_absolute_difference_in_changes_between_members_as_percent_of_their_mean_size": null}, "ωB97M-V on a cluster against r²SCAN+rVV10": {"on_each_member's_sign": {"agree": 2, "disagree": 0}, "on_each_pair's_order": {"agree": 0, "disagree": 0, "too_close_to_tell": 1}, "mean_difference": 0.385, "mean_absolute_difference_as_percent_of_the_mean_size": 28.0, "mean_absolute_difference_in_changes_between_members_as_percent_of_their_mean_size": null}}}, {"quantity": "the adsorption energy, in eV", "methods_and_checks": ["Plane-wave PAW DFT on slabs in VASP 6.6.1, with no zero-point terms. A learned potential proposed the structures, r²SCAN+rVV10 converged them, and any other method is a single point on those. Where 17 saddles from the same search were set against experiments, mostly for small molecules on silicon and metals, r²SCAN+rVV10's energy from the gas was off by 0.38 eV on average (70% of their mean size), and too low in 16. Against seven measured activation energies of eliminations from silanes, halodisilanes and germanes in the gas, r²SCAN+rVV10 with zero-point terms was off by 0.18 eV on average (8%), and missed our mark on the changes between like reactions (0.28 eV off, or about 100% of their mean size). On those molecules ωB97M-V (7%) and CCSD(T) (5%) met our marks. The highest step of one atom's removal didn't predict the measured activation energies of eight whole etches of Si and SiO₂, and missed our mark. Three of those, all by halogens or their atoms, had a stage for which no path to a stable product was found, and the other five were off by 0.8 eV on average (about 80%). These checks, and any counts of repeated searches, are from calculations in our DFT code, another code. The quickest 26 of 28 steps that were searched afresh in both codes had the same sort of outcome, though in one a search found only a part of the path. Their r²SCAN+rVV10 barriers and other energies differed by a mean 0.018 eV (under 2%), and by at most 0.05 eV but for two reaction energies (0.13 and 0.28 eV), whose searches probably found different products. The other 2 weren't compared. RPBE has no dispersion term, so can put a state that dispersion binds, as it does a large adsorbed molecule, far too high. The methods' agreement is therefore also counted without it. A value “on a cluster” is a hybrid's on the slab, corrected to the named method on a cluster that is cut from it, and so isn't independent of that hybrid's."], "members": [{"member": "to *Ge (a back bond)", "note": "Its own record lists a doubt.", "r²SCAN+rVV10": -0.57, "HSE06-D3(BJ)": -0.44, "rev-vdW-DF2": -0.48, "RPBE": -0.09, "ωB97M-V on a cluster": -0.48}, {"member": "to *Si (a back bond)", "note": "Its own record lists a doubt.", "r²SCAN+rVV10": -0.57, "CCSD(T) on a cluster": -0.43, "HSE06-D3(BJ)": -0.42, "rev-vdW-DF2": -0.46, "RPBE": -0.03, "ωB97M-V on a cluster": -0.47}], "agreement": {"margin": 0.03, "all methods but RPBE and ωB97M-V on a cluster and CCSD(T) on a cluster": {"on_each_member's_sign": {"agree": 2, "disagree": 0}, "on_each_pair's_order": {"agree": 0, "disagree": 0, "too_close_to_tell": 1}}, "all methods": {"on_each_member's_sign": {"agree": 1, "disagree": 0, "too_close_to_tell": 1}, "on_each_pair's_order": {"agree": 0, "disagree": 0, "too_close_to_tell": 1}}, "HSE06-D3(BJ) against r²SCAN+rVV10": {"on_each_member's_sign": {"agree": 2, "disagree": 0}, "on_each_pair's_order": {"agree": 0, "disagree": 0, "too_close_to_tell": 1}, "mean_difference": 0.14, "mean_absolute_difference_as_percent_of_the_mean_size": 24.6, "mean_absolute_difference_in_changes_between_members_as_percent_of_their_mean_size": null}, "rev-vdW-DF2 against r²SCAN+rVV10": {"on_each_member's_sign": {"agree": 2, "disagree": 0}, "on_each_pair's_order": {"agree": 0, "disagree": 0, "too_close_to_tell": 1}, "mean_difference": 0.1, "mean_absolute_difference_as_percent_of_the_mean_size": 17.5, "mean_absolute_difference_in_changes_between_members_as_percent_of_their_mean_size": null}, "RPBE against r²SCAN+rVV10": {"on_each_member's_sign": {"agree": 1, "disagree": 0, "too_close_to_tell": 1}, "on_each_pair's_order": {"agree": 0, "disagree": 0, "too_close_to_tell": 1}, "mean_difference": 0.51, "mean_absolute_difference_as_percent_of_the_mean_size": 89.5, "mean_absolute_difference_in_changes_between_members_as_percent_of_their_mean_size": null}, "ωB97M-V on a cluster against r²SCAN+rVV10": {"on_each_member's_sign": {"agree": 2, "disagree": 0}, "on_each_pair's_order": {"agree": 0, "disagree": 0, "too_close_to_tell": 1}, "mean_difference": 0.095, "mean_absolute_difference_as_percent_of_the_mean_size": 16.7, "mean_absolute_difference_in_changes_between_members_as_percent_of_their_mean_size": null}}}, {"quantity": "the reaction energy, in eV", "methods_and_checks": ["Plane-wave PAW DFT on slabs in VASP 6.6.1, with no zero-point terms. A learned potential proposed the structures, r²SCAN+rVV10 converged them, and any other method is a single point on those. Where 17 saddles from the same search were set against experiments, mostly for small molecules on silicon and metals, r²SCAN+rVV10's energy from the gas was off by 0.38 eV on average (70% of their mean size), and too low in 16. Against seven measured activation energies of eliminations from silanes, halodisilanes and germanes in the gas, r²SCAN+rVV10 with zero-point terms was off by 0.18 eV on average (8%), and missed our mark on the changes between like reactions (0.28 eV off, or about 100% of their mean size). On those molecules ωB97M-V (7%) and CCSD(T) (5%) met our marks. The highest step of one atom's removal didn't predict the measured activation energies of eight whole etches of Si and SiO₂, and missed our mark. Three of those, all by halogens or their atoms, had a stage for which no path to a stable product was found, and the other five were off by 0.8 eV on average (about 80%). These checks, and any counts of repeated searches, are from calculations in our DFT code, another code. The quickest 26 of 28 steps that were searched afresh in both codes had the same sort of outcome, though in one a search found only a part of the path. Their r²SCAN+rVV10 barriers and other energies differed by a mean 0.018 eV (under 2%), and by at most 0.05 eV but for two reaction energies (0.13 and 0.28 eV), whose searches probably found different products. The other 2 weren't compared. RPBE has no dispersion term, so can put a state that dispersion binds, as it does a large adsorbed molecule, far too high. The methods' agreement is therefore also counted without it. A value “on a cluster” is a hybrid's on the slab, corrected to the named method on a cluster that is cut from it, and so isn't independent of that hybrid's."], "members": [{"member": "to *Ge (a back bond)", "note": "Its own record lists a doubt.", "r²SCAN+rVV10": -0.02, "HSE06-D3(BJ)": 0.22, "rev-vdW-DF2": 0.14, "RPBE": 0.51, "ωB97M-V on a cluster": 0.06}, {"member": "to *Si (a back bond)", "note": "Its own record lists a doubt.", "r²SCAN+rVV10": -0.26, "CCSD(T) on a cluster": -0.14, "HSE06-D3(BJ)": -0.04, "rev-vdW-DF2": -0.17, "RPBE": 0.14, "ωB97M-V on a cluster": -0.21}], "agreement": {"margin": 0.03, "all methods but RPBE and ωB97M-V on a cluster and CCSD(T) on a cluster": {"on_each_member's_sign": {"agree": 1, "disagree": 0, "too_close_to_tell": 1}, "on_each_pair's_order": {"agree": 1, "disagree": 0}}, "all methods": {"on_each_member's_sign": {"agree": 0, "disagree": 1, "too_close_to_tell": 1}, "on_each_pair's_order": {"agree": 1, "disagree": 0}}, "HSE06-D3(BJ) against r²SCAN+rVV10": {"on_each_member's_sign": {"agree": 1, "disagree": 0, "too_close_to_tell": 1}, "on_each_pair's_order": {"agree": 1, "disagree": 0}, "mean_difference": 0.23, "mean_absolute_difference_as_percent_of_the_mean_size": 164.3, "mean_absolute_difference_in_changes_between_members_as_percent_of_their_mean_size": 8.3}, "rev-vdW-DF2 against r²SCAN+rVV10": {"on_each_member's_sign": {"agree": 1, "disagree": 0, "too_close_to_tell": 1}, "on_each_pair's_order": {"agree": 1, "disagree": 0}, "mean_difference": 0.125, "mean_absolute_difference_as_percent_of_the_mean_size": 89.3, "mean_absolute_difference_in_changes_between_members_as_percent_of_their_mean_size": 29.2}, "RPBE against r²SCAN+rVV10": {"on_each_member's_sign": {"agree": 0, "disagree": 1, "too_close_to_tell": 1}, "on_each_pair's_order": {"agree": 1, "disagree": 0}, "mean_difference": 0.465, "mean_absolute_difference_as_percent_of_the_mean_size": 332.1, "mean_absolute_difference_in_changes_between_members_as_percent_of_their_mean_size": 54.2}, "ωB97M-V on a cluster against r²SCAN+rVV10": {"on_each_member's_sign": {"agree": 1, "disagree": 0, "too_close_to_tell": 1}, "on_each_pair's_order": {"agree": 1, "disagree": 0}, "mean_difference": 0.065, "mean_absolute_difference_as_percent_of_the_mean_size": 46.4, "mean_absolute_difference_in_changes_between_members_as_percent_of_their_mean_size": 12.5}}}]}